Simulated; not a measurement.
{"formula": "BiCrO4F", "space_group": "C2/m", "property": "Raman spectrum", "method": {"name": "harmonic modes at Γ, from force constants, Born charges and Raman tensors by perturbation theory in r²SCAN, with Placzek's formula for a powder's areas at 532 nm and 300 K, off resonance", "program": "The DFT code, with our own scripts for the modes, their symmetries and their areas", "known_error": "In our tests on 40 insulators, half of 110 measured Raman lines were met within 1.4%, and nine in ten within 7%; the line of largest area was the one that is measured strongest in 8 of 10 crystals (whose spectra we took from memory), and no efficiency was set against a measured one."}, "notes": ["Strongest means of largest area. Widths aren't calculated, and a narrow line may stand taller.", "Only a few kinds of bond are examined in naming a mode's motion, so it may also stretch others.", "The vibrations are calculated without spin–orbit coupling, which can shift them with such heavy atoms."], "caution": "Some of these results are doubtful; see the notes after them.", "values": {"lines_allowed_by_symmetry": 21, "strongest_line_cm-1": 885, "strongest_line_percent_of_area": 19, "strongest_line_efficiency_1e-9_per_cm_per_sr": 870, "total_efficiency_1e-9_per_cm_per_sr": 4500, "lines": [{"frequency_cm-1": 46, "symmetry": "Bg", "area_percent_of_strongest": null, "kinetic_energy_and_motion": "O 54%, F 44%"}, {"frequency_cm-1": 57, "symmetry": "Ag", "area_percent_of_strongest": 67, "kinetic_energy_and_motion": "Bi 85%"}, {"frequency_cm-1": 59, "symmetry": "Bg", "area_percent_of_strongest": 1, "kinetic_energy_and_motion": "Bi 57%, O 33%"}, {"frequency_cm-1": 70, "symmetry": "Bg", "area_percent_of_strongest": 1, "kinetic_energy_and_motion": "O 52%, Cr 25%, Bi 22%; shifts CrO₄ groups"}, {"frequency_cm-1": 111, "symmetry": "Bg", "area_percent_of_strongest": 3, "kinetic_energy_and_motion": "O 45%, F 36%, Bi 17%"}, {"frequency_cm-1": 117, "symmetry": "Ag", "area_percent_of_strongest": 11, "kinetic_energy_and_motion": "O 41%, Cr 30%, Bi 27%; shifts CrO₄ groups"}, {"frequency_cm-1": 130, "symmetry": "Ag", "area_percent_of_strongest": 9, "kinetic_energy_and_motion": "O 74%, Bi 19%; turns CrO₄ groups"}, {"frequency_cm-1": 142, "symmetry": "Ag", "area_percent_of_strongest": 36, "kinetic_energy_and_motion": "Bi 58%, O 24%, Cr 17%"}, {"frequency_cm-1": 156, "symmetry": "Ag", "area_percent_of_strongest": 7, "kinetic_energy_and_motion": "O 57%, Cr 31%; shifts CrO₄ groups"}, {"frequency_cm-1": 196, "symmetry": "Bg", "area_percent_of_strongest": 4, "kinetic_energy_and_motion": "O 70%, Cr 17%; turns CrO₄ groups"}, {"frequency_cm-1": 300, "symmetry": "Ag", "area_percent_of_strongest": 6, "kinetic_energy_and_motion": "F 89%; stretches Bi–F"}, {"frequency_cm-1": 324, "symmetry": "Bg", "area_percent_of_strongest": 15, "kinetic_energy_and_motion": "O 100%; bends CrO₄ groups"}, {"frequency_cm-1": 364, "symmetry": "Ag", "area_percent_of_strongest": 18, "kinetic_energy_and_motion": "O 83%; bends CrO₄ groups"}, {"frequency_cm-1": 371, "symmetry": "Bg", "area_percent_of_strongest": 2, "kinetic_energy_and_motion": "O 84%, Cr 15%; bends CrO₄ groups"}, {"frequency_cm-1": 371, "symmetry": "Ag", "area_percent_of_strongest": 24, "kinetic_energy_and_motion": "O 87%; bends CrO₄ groups"}, {"frequency_cm-1": 385, "symmetry": "Ag", "area_percent_of_strongest": 15, "kinetic_energy_and_motion": "F 93%; stretches Bi–F"}, {"frequency_cm-1": 418, "symmetry": "Ag", "area_percent_of_strongest": 42, "kinetic_energy_and_motion": "O 78%, Cr 22%; bends CrO₄ groups"}, {"frequency_cm-1": 804, "symmetry": "Bg", "area_percent_of_strongest": 4, "kinetic_energy_and_motion": "O 61%, Cr 38%; stretches Cr–O antisymmetrically"}, {"frequency_cm-1": 885, "symmetry": "Ag", "area_percent_of_strongest": 100, "kinetic_energy_and_motion": "O 71%, Cr 29%; stretches Cr–O antisymmetrically"}, {"frequency_cm-1": 921, "symmetry": "Ag", "area_percent_of_strongest": 95, "kinetic_energy_and_motion": "O 83%, Cr 17%; stretches Cr–O"}, {"frequency_cm-1": 967, "symmetry": "Ag", "area_percent_of_strongest": 66, "kinetic_energy_and_motion": "O 76%, Cr 24%; stretches Cr–O"}], "optical_modes_by_where_symmetry_allows_them": {"Raman": "13Ag + 8Bg", "infrared": "7Au + 11Bu"}, "mean_electronic_permittivity": 4.28}, "structure": {"cell": {"a": 9.503, "b": 7.255, "c": 6.776, "beta": 106.58}, "sites": [["Bi", "4i", 0.2037, 0, 0.1262], ["Cr", "4i", 0.3495, 0, 0.7166], ["O", "4i", 0.2476, 0, 0.4778], ["O", "4i", 0.4801, 0, 0.2741], ["O", "8j", 0.1885, 0.3193, 0.1558], ["F", "4i", 0.0143, 0, 0.8213]], "relaxed_in": "r²SCAN", "starting_structure": "a calculated one from the Alexandria database"}, "ground_state": {"method": "r²SCAN", "program": "dft", "energy_above_hull_meV_per_atom": 0, "magnetic_order": "none"}, "notes_on_the_results": {"notes": ["Its lines under 50 cm⁻¹ aren't counted among the strongest, in the shares or in the efficiencies. They lie close to the laser's own line, and their areas go nearly as the inverse square of an unsure frequency. As calculated, and in percent of the strongest line above 50 cm⁻¹, the area is under 1 at 46 cm⁻¹.", "The line at 921 cm⁻¹ is 95% as strong as the strongest, so a small error could make them change places.", "In the vibration at 885 cm⁻¹, with the largest move of an atom taken as 0.1 Å, the first-order changes of length include −0.09 to +0.13 Å for Cr–O (1.60 to 1.67 Å long, and changing most at 1.67) and −0.09 to +0.04 Å for Bi–O (2.30 to 2.75 Å long, and changing most at 2.33).", "For the three strongest lines above 50 cm⁻¹, the sites with at least 15% of the kinetic energy are: O3 (63%) and Cr (29%) in the Ag line at 885 cm⁻¹; O1 (64%), O3 (18%) and Cr (17%) in the Ag line at 921 cm⁻¹; Bi (85%) in the Ag line at 57 cm⁻¹. An element's sites are numbered in the structure's order.", "With a least direct gap of only 2.68 eV in r²SCAN, the Raman strengths are rough, and in our test a gap of 1.2 eV gave ZnO the wrong strongest line. They grow fast as a gap narrows, so any error in the gap shows in them, and a laser of 2.33 eV that is near the real gap, or above it, gives other strengths, by resonance.", "A separate calculation of its harmonic spectrum, by frozen waves, found no imaginary mode at its own wavevectors.", "The remaining notes are on the crystal's structure and ground state.", "Without spin–orbit coupling, a wide gap in r²SCAN of an oxide of Bi is typically within about 10% of the measured edge of absorption."]}, "run_times": {"this_property": ["r²SCAN DFPT Γ-point phonons, permittivity and Born charges with their ground state (14 atoms, 75 k-points, further k-points of its own for the field's response): 32 s on 16 vCPUs (AMD EPYC).", "r²SCAN DFPT Raman tensors and χ⁽²⁾ with their ground state (14 atoms, 4×4×4 k-mesh, further k-points of its own for the field's response): 1.7 min on 16 vCPUs (Intel Xeon).", "Together these used 36 vCPU-minutes."]}}